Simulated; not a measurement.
{"formula": "Cr2MnIr9", "space_group": "P-1", "property": "Bader charges", "method": {"name": "r²SCAN, with Bader's analysis of the density", "program": "our DFT code", "known_error": "In our tests on over 100 crystals, our DFT code's and VASP's mean charges of an element differed by 0.01 e in the median, and by about 0.3 e at most, in perchlorates, where our DFT code's match a calculation with all the electrons."}, "notes": ["Sites are numbered by element in the order of the structure's list, and are given only where an element's atoms differ by 0.05 e or more.", "A Bader charge is not an oxidation state: in a salt it's usually smaller, and in an alloy it also counts how the atoms share the space.", "Our own script averages the atoms' charges, and gives any maximum of the density on a bond between two like atoms of a non-metal or metalloid to those atoms.", "Electrons between the atoms, as in an electride, count as an atom's unless the density has a maximum there.", "The values leave out spin–orbit coupling.", "The remaining notes are on the crystal's structure and ground state.", "r²SCAN puts the magnetic metals Cr, Fe and Co too low in energy beside many of their compounds, so one that has been made can seem unstable, most of all where that element is among its competing phases.", "r²SCAN can give a metal moments that are too large, or that the real one lacks, and can choose the wrong order."], "values": {"mean_charges_e": {"Cr": 1.01, "Mn": 0.89, "Ir": -0.32}, "charges_of_unlike_sites_e": {"Ir1": -0.2, "Ir2": -0.32, "Ir3": -0.23, "Ir4": -0.43, "Ir5": -0.37}, "mean_basin_volumes_Å3": {"Cr": 9.3, "Mn": 9.4, "Ir": 15.4}}, "structure": {"cell": {"a": 4.68, "b": 6.011, "c": 6.055, "alpha": 84.08, "beta": 82.76, "gamma": 82.56}, "sites": [["Cr", "2i", 0.2465, 0.913, 0.5823], ["Mn", "1a", 0, 0, 0], ["Ir", "1h", 0.5, 0.5, 0.5], ["Ir", "2i", 0.0052, 0.3291, 0.6656], ["Ir", "2i", 0.2461, 0.5865, 0.9149], ["Ir", "2i", 0.2524, 0.2432, 0.2563], ["Ir", "2i", 0.4964, 0.1639, 0.8345]], "relaxed_in": "r²SCAN", "starting_structure": "a calculated one from the Alexandria database"}, "ground_state": {"method": "r²SCAN", "program": "our DFT code", "energy_above_hull_meV_per_atom": 96, "magnetic_order": "antiferromagnetic"}, "run_times": {"this_property": ["Our DFT code, r²SCAN single point with Bader charges (24 atoms, 288 k-points, spin-polarised): 8.7 min on 16 vCPUs (Intel Xeon)."]}}